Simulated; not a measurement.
{"formula": "Hf3ZrS8", "space_group": "R-3m", "property": "dielectric response", "method": {"name": "r²SCAN perturbation theory for the field, and r²SCAN+rVV10 finite displacements for the vibrations, at 0 K", "program": "dft"}, "notes": ["In our tests on crystals that have gaps under 1.5 eV and no Pb or Bi, the electronic permittivity was up to 40% off.", "The indices and the reflectance, at normal incidence, hold well below the gap and above the vibrations, and the polarisability is by Clausius and Mossotti's relation. A single permittivity is a mean over directions, and the single index and the reflectance follow from the mean electronic permittivity. The principal indices are listed lowest first, and the birefringence is their spread.", "Tensors have x along a and y in the plane of a and b, and a Born tensor is that of the atom at its site's listed position, with a row for each direction of the field. An element's sites are numbered in the structure's order.", "The listed frequencies are harmonic, at Γ and transverse, with each degenerate set given once. Stability away from Γ wasn't calculated.", "The values leave out spin–orbit coupling.", "The remaining notes are on the crystal's structure and ground state.", "The gap in r²SCAN+rVV10 is typically 20 to 30% too narrow, by our tests."], "caution": "Some of these results are doubtful; see the notes after them.", "structure": {"cell": {"a": 7.289, "c": 18.011}, "sites": [["Hf", "9d", 0.5, 0, 0.5], ["Zr", "3b", 0, 0, 0.5], ["S", "6c", 0, 0, 0.2463], ["S", "18h", 0.1653, 0.8347, 0.0868]], "relaxed_in": "r²SCAN+rVV10", "starting_structure": "a calculated one from the Alexandria database"}, "values": {"static_permittivity": 26.6, "electronic_permittivity": 7.38, "ionic_permittivity": 19.2, "refractive_index": 2.72, "principal_refractive_indices": [2.119, 2.97, 2.97], "birefringence": 0.851, "reflectance_below_the_gap": 0.213, "electronic_polarisability_Å3_per_formula_unit": 44.9, "static_permittivity_tensor": [[37.3, 0, 0], [0, 37.3, 0], [0, 0, 5.12]], "electronic_permittivity_tensor": [[8.82, 0, 0], [0, 8.82, 0], [0, 0, 4.49]], "born_charges_e": [{"site": "Hf", "mean": 4.97, "tensor": [[6.54, 0, 0], [0, 6.48, 0.03], [0, 0.02, 1.89]]}, {"site": "Zr", "mean": 5.28, "tensor": [[6.9, 0, 0], [0, 6.9, 0], [0, 0, 2.05]]}, {"site": "S1", "mean": -2.5, "tensor": [[-3.27, 0, 0], [0, -3.27, 0], [0, 0, -0.96]]}, {"site": "S2", "mean": -2.53, "tensor": [[-3.33, 0.03, 0], [0.03, -3.3, 0], [-0.01, 0.01, -0.97]]}], "infrared_active_frequencies_cm-1": [54, 60, 87, 149, 154, 173, 215, 262, 263, 309, 314, 316], "permittivity_that_each_adds": [0.05, 0.0, 0.01, 0.0, 16.5, 2.4, 0.01, 0.02, 0.0, 0.01, 0.19, 0.03], "other_optical_frequencies_cm-1": [84, 209, 248, 249, 261, 277, 278, 331, 336, 337], "highest_polar_longitudinal_frequency_cm-1": 334}, "ground_state": {"method": "r²SCAN+rVV10", "program": "dft", "energy_above_hull_meV_per_atom": 8, "magnetic_order": "none"}, "notes_on_the_results": {"notes": ["The least direct gap is only 1.24 eV in r²SCAN+rVV10, whose gaps are usually too narrow, so the electronic permittivity and the figures that grow with it may be too large. In our tests r²SCAN's ε∞ was 7% above measurement in GaAs, but 29% in Cu₂O, whose band edge has d states.", "Of the 19.2 that the ions add to the mean permittivity, 16.5 comes from the vibration at 154 cm⁻¹ (kinetic energy 67% S and 33% Hf) and 2.40 from that at 173 cm⁻¹ (45% Zr, 37% S and 18% Hf). The polar vibrations' mean frequency, weighted by what each adds and taken over inverse squares, is 157 cm⁻¹.", "The lowest optical vibration's kinetic energy is 91% Hf, and the highest one's 100% S.", "The structure's symmetry forbids piezoelectricity."], "on_the_method": {"known_error": "In our tests against measurements, in r²SCAN, electronic permittivities over 5, in transition metals' compounds, were typically 16% too high (12 crystals), and static ones from 20 to 40 were 16% off (20, mostly measured at room temperature)."}}, "run_times": {"this_property": ["r²SCAN+rVV10 finite-difference Γ-point phonons with their ground state (12 atoms, 108 k-points): 75 s on 16 vCPUs (Intel Xeon).", "r²SCAN DFPT permittivity and Born charges with their ground state (12 atoms, 108 k-points, 6×6×6 k-mesh for the density and further k-points of its own for the field's response): 35 s on 16 vCPUs (AMD EPYC).", "Together these used 29 vCPU-minutes."]}}